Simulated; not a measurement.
{"formula": "NiPt5", "space_group": "C2/m", "property": "orbital make-up of the electronic states", "method": {"name": "r²SCAN, with Löwdin's projections of the states", "program": "our DFT code", "known_error": "In our tests on 61 crystals, our DFT code and VASP agreed within 0.05 eV on a centre and 1 point on a share nine times in ten, but another choice of orbitals often changes a share by 10 to 60% of itself, and typically moves a centre by 0.1 eV, or by 0.3 for an early metal's d and 0.7 for a metal's p."}, "notes": ["Our DFT code projects the states on free atoms' orbitals, made orthogonal by Löwdin's method, and our own script averages over energy, so counts and shares are approximate.", "A shell's centre is the mean energy of the middle 80% of its filled states, over all its element's atoms, and its marks are the means around their 10% and 90% points. Its count includes its share of the bonds, so a formally empty shell has one too.", "Energies are from the Fermi level, and states are counted down to −12 eV. A shell may have gaps between its marks, so its centre is a mean and needn't be a level. Weight in a distant band can pull a mark far out, and the centre too.", "Densities of states are of both spins, and are converged to about 5%, except beside narrow peaks and in dips. Those at the Fermi level are averaged over about 0.1 eV, so beside a steep edge they take in its tail.", "The rest of the states lies in shells that aren't named, such as most elements' outer s, or in no orbital, as between the atoms. Most metals' empty p shells aren't projected on, so their neighbours' counts and shares take in part of that weight.", "These states are calculated without spin–orbit coupling, which would split Pt 5d.", "The remaining notes are on the crystal's structure and ground state.", "r²SCAN can give a metal moments that are too large, or that the real one lacks, and can choose the wrong order."], "caution": "The crystal's structure or ground state is in some doubt; see the notes after the results.", "values": {"filled_shells": {"Ni 3d": {"electrons_per_atom": 8.6, "centre_eV": -2.54, "lower_mark_eV": -4.6, "upper_mark_eV": -0.9}, "Pt 5d": {"electrons_per_atom": 9.0, "centre_eV": -3.49, "lower_mark_eV": -6.2, "upper_mark_eV": -0.8}}, "states_at_the_fermi_level_per_eV_per_atom": 0.9, "mean_states_per_eV_per_atom_in_ranges_from_the_fermi_level": {"−1.5 to 0 eV": 1.27, "−0.3 to 0 eV": 0.99, "0 to 0.3 eV": 0.91, "0 to 1.5 eV": 0.6}, "shares_at_the_fermi_level_percent": {"Pt 5d": 83, "Ni 3d": 10, "the rest": 7}, "states_at_the_fermi_level_per_eV_per_atom_of_its_element": {"Ni 3d": 0.55, "Pt 5d": 0.9}}, "structure": {"cell": {"a": 12.042, "b": 2.758, "c": 5.493, "beta": 103.8}, "sites": [["Ni", "2a", 0, 0, 0], ["Pt", "2c", 0, 0, 0.5], ["Pt", "4i", 0.3339, 0, 0.1669], ["Pt", "4i", 0.3417, 0, 0.6783]], "relaxed_in": "r²SCAN", "starting_structure": "a calculated one from the Alexandria database"}, "ground_state": {"method": "r²SCAN", "program": "our DFT code", "energy_above_hull_meV_per_atom": 2, "magnetic_order": "ferromagnetic", "kind_of_order_is_decided_in_this_method": false}, "notes_on_the_results": {"notes": ["Within 1.5 eV of the Fermi level the density of states, per eV and atom and averaged over about 0.1 eV, is highest (1.51) at −1.05 eV. Within 1.5 eV of the Fermi level it is lowest (0.28) at the upper end of that range.", "The remaining notes are on the crystal's structure and ground state.", "The magnetic order is undecided, since the lowest states are too close to rank with confidence."]}, "run_times": {"this_property": ["Our DFT code, r²SCAN single point with density of states (6 atoms, 1,183 k-points, 6,912-point k-mesh for the density of states, spin-polarised): 2.0 min on 16 vCPUs (AMD EPYC)."]}}